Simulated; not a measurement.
{"formula": "C7H5Br2NO2", "space_group": "P-1", "property": "effective masses", "method": {"name": "r²SCAN+rVV10 without spin–orbit coupling or phonons, as the bare bands' conductivity masses, averaged over each edge's carriers at 300 K", "program": "The DFT code and BoltzTraP2 26.3.1"}, "notes": ["A carrier's mass is the harmonic mean over directions.", "The distance to the next band is the least at one k-point, among the states within 0.1 eV of the edge.", "Values are capped at 50 mₑ. A heavier mass is only rough, and the interpolation's noise can make it far too light.", "Coordinates of k are in the reciprocal axes of the conventional cell.", "The remaining notes are on the crystal's structure and ground state.", "In a crystal of molecules, the gap in r²SCAN+rVV10 was typically 35 to 45% narrower than by G₀W₀ in our tests."], "values": {"electron_mass_mₑ": 11, "electron_masses_by_direction_mₑ": {"at 19° from c": 4.8, "at 20° from the normal to the bc plane": 22, "normal to the ac plane": "over 50"}, "electron_density_of_states_mass_mₑ": 14, "effective_density_of_conduction_states_at_300_K_per_cm3": 1.3e+21, "conduction_bottom_at": "near k = (0.24, 0.2, 0.29)", "distance_to_the_next_conduction_band_eV": 0.0, "hole_mass_mₑ": 3.6, "hole_masses_by_direction_mₑ": {"at 3° from a": 2.1, "at 24° from the normal to the ac plane": 4.1, "at 7° from [1−1−1]": 7.5}, "hole_density_of_states_mass_mₑ": 3.3, "effective_density_of_valence_states_at_300_K_per_cm3": 1.5e+20, "valence_top_at": "zone-boundary point k = (0.5, 0, 0.5)", "distance_to_the_next_valence_band_eV": 0.0}, "structure": {"cell": {"a": 4.253, "b": 8.66, "c": 11.623, "alpha": 74.47, "beta": 80.08, "gamma": 79.11}, "sites": [["C", "2i", 0.0299, 0.4862, 0.2223], ["C", "2i", 0.074, 0.2195, 0.8178], ["C", "2i", 0.0849, 0.7709, 0.2798], ["C", "2i", 0.1063, 0.3644, 0.8455], ["C", "2i", 0.1908, 0.482, 0.3169], ["C", "2i", 0.2177, 0.6229, 0.3478], ["C", "2i", 0.2835, 0.3629, 0.9415], ["H", "2i", 0.0061, 0.3754, 0.2003], ["H", "2i", 0.2986, 0.0946, 0.9482], ["H", "2i", 0.309, 0.4788, 0.956], ["H", "2i", 0.3422, 0.619, 0.4225], ["H", "2i", 0.3274, 0.8645, 0.873], ["O", "2i", 0.192, 0.0748, 0.884], ["O", "2i", 0.4196, 0.7531, 0.9091], ["N", "2i", 0.4131, 0.2281, 0.0053], ["Br", "2i", 0.1206, 0.9645, 0.3194], ["Br", "2i", 0.385, 0.2797, 0.4059]], "relaxed_in": "r²SCAN+rVV10", "starting_structure": "a measured one from the Crystallography Open Database"}, "ground_state": {"method": "r²SCAN+rVV10", "program": "dft", "energy_above_hull_meV_per_atom": 372, "magnetic_order": "none"}, "notes_on_the_results": {"notes": ["Electrons, whose edge lies at a point near k = (0.24, 0.2, 0.29): 4.78 mₑ at 19° from c, 21.5 at 20° from the normal to the bc plane and 130 normal to the ac plane, with a harmonic mean of 11.4. Their density-of-states mass, with all bands and valleys, is 13.8 mₑ. At the edge's own wavevector, the next band lies 0.16 eV higher. Among the states within 0.1 eV of the edge, that vertical distance falls to zero."], "on_the_method": {"known_error": "We have no test on crystals of molecules or on bands as narrow as its electrons' and holes', whose masses depend strongly on the functional, and whose real carriers often hop as small polarons."}}, "run_times": {"this_property": ["r²SCAN+rVV10 single point with band energies, 6 runs (34 atoms, 30 k-points): from 7 s (bands at 1 k-point) to 26 s (bands at 320 k-points) on 16 vCPUs (AMD EPYC), summing to 1.9 min.", "BoltzTraP2, band interpolation and Boltzmann transport (34 atoms, 4 bands, 503 irreducible k-points): 7 s on 4 vCPUs (AMD EPYC).", "Together these used 30 vCPU-minutes."]}}